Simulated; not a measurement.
{"formula": "TlCrP2O7", "space_group": "P2_1/c", "property": "Bader charges", "method": {"name": "r²SCAN+U (U = 1 eV on Cr), with Bader's analysis of the density", "program": "our DFT code", "known_error": "In our tests on over 100 crystals, our DFT code's and VASP's mean charges of an element differed by 0.01 e in the median, and by about 0.3 e at most, in perchlorates, where our DFT code's match a calculation with all the electrons."}, "notes": ["Sites are numbered by element in the order of the structure's list, and are given only where an element's atoms differ by 0.05 e or more.", "A Bader charge is not an oxidation state: in a salt it's usually smaller, and in an alloy it also counts how the atoms share the space.", "Our own script averages the atoms' charges, and gives any maximum of the density on a bond between two like atoms of a non-metal or metalloid to those atoms.", "The values leave out spin–orbit coupling.", "The remaining notes are on the crystal's structure and ground state.", "In our tests on oxides, the gap in r²SCAN with a U missed measured ones by 0.5 eV on average, and was about as often too wide as too narrow.", "r²SCAN+U can choose the wrong magnetic order, or give one to a crystal that really has none."], "structure": {"cell": {"a": 7.481, "b": 9.924, "c": 8.235, "beta": 106.01}, "sites": [["Tl", "4e", 0.181, 0.1857, 0.05], ["Cr", "4e", 0.2377, 0.6006, 0.2613], ["P", "4e", 0.1317, 0.5958, 0.8331], ["P", "4e", 0.4344, 0.633, 0.6891], ["O", "4e", 0.0078, 0.5022, 0.2758], ["O", "4e", 0.0868, 0.7368, 0.7575], ["O", "4e", 0.1446, 0.5895, 0.017], ["O", "4e", 0.3168, 0.6044, 0.5116], ["O", "4e", 0.3314, 0.5546, 0.811], ["O", "4e", 0.371, 0.0745, 0.7672], ["O", "4e", 0.4446, 0.7185, 0.2401]], "relaxed_in": "r²SCAN+U (U = 1 eV on Cr)", "starting_structure": "a measured one from the Crystallography Open Database"}, "values": {"mean_charges_e": {"Tl": 0.86, "Cr": 2.03, "P": 3.88, "O": -1.52}, "charges_of_unlike_sites_e": {"O1": -1.5, "O2": -1.5, "O3": -1.51, "O4": -1.52, "O5": -1.6, "O6": -1.51, "O7": -1.5}, "mean_basin_volumes_Å3": {"Tl": 29.1, "Cr": 7.7, "P": 2.8, "O": 14.8}}, "ground_state": {"method": "r²SCAN+U", "program": "our DFT code", "energy_above_hull_meV_per_atom": 0, "magnetic_order": "antiferromagnetic"}, "run_times": {"this_property": ["Our DFT code, r²SCAN+U single point with Bader charges (44 atoms, 72 k-points, spin-polarised): 2.7 min on 16 vCPUs (AMD EPYC)."]}}